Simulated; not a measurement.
{"formula": "YP5O14", "space_group": "C2/c", "property": "effective masses", "method": {"name": "r²SCAN without spin–orbit coupling or phonons, as the bare bands' conductivity masses, averaged over each edge's carriers at 300 K", "program": "The DFT code and BoltzTraP2 26.3.1", "known_error": "We have no test on bands as narrow as its holes', whose masses depend strongly on the functional, and whose real carriers often hop as small polarons, while in our tests the electrons' masses of 12 semiconductors were 8% off HSE06's."}, "notes": ["A carrier's mass is the harmonic mean over directions.", "The distance to the next band is the least at one k-point, among the states within 0.1 eV of the edge.", "A density-of-states mass gives the effective density of states at 300 K, and can lie under the conductivity mass where a band isn't parabolic.", "Coordinates of k are in the reciprocal axes of the conventional cell.", "The remaining notes are on the crystal's structure and ground state.", "The gap in r²SCAN is typically 20 to 30% too narrow, by our tests."], "values": {"electron_mass_mₑ": 0.57, "electron_masses_by_direction_mₑ": {"at 2° from c": 0.62, "across that direction": 0.54}, "electron_density_of_states_mass_mₑ": 0.56, "effective_density_of_conduction_states_at_300_K_per_cm3": 1e+19, "conduction_bottom_at": "Γ", "distance_to_the_next_conduction_band_eV": 0.55, "hole_mass_mₑ": 8.3, "hole_masses_by_direction_mₑ": {"normal to the ab plane": 4.5, "along a": 12, "along b": 19}, "hole_density_of_states_mass_mₑ": 5.6, "effective_density_of_valence_states_at_300_K_per_cm3": 3.3e+20, "valence_top_at": "zone-boundary point k = (1, 0, 0)", "distance_to_the_next_valence_band_eV": 0.0}, "structure": {"cell": {"a": 12.919, "b": 12.791, "c": 12.467, "beta": 91.43}, "sites": [["Y", "4e", 0, 0.0201, 0.25], ["Y", "4e", 0, 0.4684, 0.25], ["P", "8f", 0.0239, 0.3486, 0.5336], ["P", "8f", 0.146, 0.034, 0.9996], ["P", "8f", 0.1488, 0.1683, 0.6029], ["P", "8f", 0.1779, 0.2483, 0.2605], ["P", "8f", 0.1823, 0.3632, 0.8906], ["O", "8f", 0.0239, 0.3983, 0.4273], ["O", "8f", 0.0602, 0.4028, 0.6327], ["O", "8f", 0.0769, 0.0655, 0.087], ["O", "8f", 0.0855, 0.2393, 0.5223], ["O", "8f", 0.0899, 0.1287, 0.693], ["O", "8f", 0.0918, 0.3019, 0.9437], ["O", "8f", 0.113, 0.038, 0.8863], ["O", "8f", 0.1161, 0.1549, 0.2844], ["O", "8f", 0.1291, 0.3491, 0.2322], ["O", "8f", 0.1527, 0.4516, 0.8219], ["O", "8f", 0.1935, 0.0822, 0.5273], ["O", "8f", 0.2419, 0.2731, 0.8348], ["O", "8f", 0.2441, 0.2375, 0.636], ["O", "8f", 0.2496, 0.3966, 0.9916]], "relaxed_in": "r²SCAN", "starting_structure": "a calculated one from the Materials Project"}, "ground_state": {"method": "r²SCAN", "program": "dft", "energy_above_hull_meV_per_atom": 0, "magnetic_order": "none"}, "run_times": {"this_property": ["r²SCAN single point with band energies, 6 runs (80 atoms, 12 k-points): from 34 s (bands at 23 k-points) to 10 min (bands at 320 k-points) on 16 vCPUs (AMD EPYC), summing to 26 min.", "BoltzTraP2, band interpolation and Boltzmann transport (80 atoms, 17 bands, 422 irreducible k-points): 11 s on 4 vCPUs (Intel Xeon).", "Together these used 7.0 vCPU-hours."]}}